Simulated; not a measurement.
{"formula": "Ca3Mn2WO9", "space_group": "P2_1/c", "property": "effective masses", "method": {"name": "r²SCAN+U without spin–orbit coupling or phonons, as the bare bands' conductivity masses, averaged over each edge's carriers at 300 K", "program": "The DFT code and BoltzTraP2 26.3.1", "known_error": "Our tests don't cover masses that fail their checks, or that are from a gap under 0.1 eV."}, "notes": ["Carrier masses, by BoltzTraP2 on the DFT code's bands in r²SCAN+U without spin–orbit coupling, whose gap is 0.05 eV. They are averaged over the carriers in all of a band edge's valleys at 300 K, with one relaxation time. Below, k is in the reciprocal axes of the conventional cell. The figures in these notes are only a guide, and aren't given as values.", "These masses can depend strongly on the U, and with the same U two codes differed by a quarter in one of our tests. Real carriers in such a crystal may hop as small polarons, which are left out.", "The remaining notes are on the crystal's structure and ground state.", "In our tests on oxides, the gap in r²SCAN with a U missed measured ones by 0.5 eV on average, and was about as often too wide as too narrow.", "r²SCAN+U can choose the wrong magnetic order, or give one to a crystal that really has none."], "caution": "Some of these results are doubtful; see the notes after them.", "values": {"electron_mass_mₑ": null, "hole_mass_mₑ": null}, "structure": {"cell": {"a": 7.777, "b": 5.503, "c": 17.785, "beta": 115.52}, "sites": [["Ca", "4e", 0.0777, 0.0371, 0.8354], ["Ca", "4e", 0.2345, 0.5545, 0.0029], ["Ca", "4e", 0.3893, 0.06, 0.1543], ["Mn", "2a", 0, 0, 0], ["Mn", "2b", 0.5, 0, 0], ["Mn", "4e", 0.1654, 0.5108, 0.1666], ["W", "4e", 0.3356, 0.0085, 0.3323], ["O", "4e", 0.1111, 0.1936, 0.5739], ["O", "4e", 0.1304, 0.0288, 0.3627], ["O", "4e", 0.1312, 0.6988, 0.5973], ["O", "4e", 0.1907, 0.2106, 0.2367], ["O", "4e", 0.2128, 0.7206, 0.2651], ["O", "4e", 0.2351, 0.5228, 0.4765], ["O", "4e", 0.4445, 0.2048, 0.8951], ["O", "4e", 0.4655, 0.0219, 0.7025], ["O", "4e", 0.4786, 0.6864, 0.9268]], "relaxed_in": "r²SCAN+U (U = 1.7 eV on Mn and 3 eV on W)", "starting_structure": "a calculated one from the Materials Project"}, "ground_state": {"method": "r²SCAN+U", "program": "dft", "energy_above_hull_meV_per_atom": 21, "magnetic_order": "ferromagnetic", "kind_of_order_is_decided_in_this_method": false}, "notes_on_the_results": {"notes": ["Electrons, whose edge lies at a point near k = (0.03, 0, 0.37): 0.62 mₑ along a, 1.68 along b and 5.27 normal to the ab plane, with a harmonic mean of 1.25. Their density-of-states mass, that of one band with both spins which would hold as many carriers as all their valleys do, is 1.34 mₑ. At the edge's own wavevector, the next band of its spin lies 0.02 eV higher. Among the states within 0.1 eV of the edge, that vertical distance falls to zero. The other spin's edge lies about 1.68 eV higher.", "Holes, whose edge lies at a point near k = (0.49, 0.26, −0.71): 0.56 mₑ along a, 1.79 along b and 6.68 normal to the ab plane, with a harmonic mean of 1.20. Their density-of-states mass, that of one band with both spins which would hold as many carriers as all their valleys do, is 2.17 mₑ. At the edge's own wavevector, the next band of its spin lies 0.03 eV lower. Among the states within 0.1 eV of the edge, that vertical distance falls to zero. The other spin's edge lies about 1.65 eV lower.", "With a gap under 0.1 eV the masses are unsure, since a slight error in the levels could close it, or change a light mass greatly.", "The remaining notes are on the crystal's structure and ground state.", "The magnetic order is undecided, since the lowest states are too close to rank with confidence."]}, "run_times": {"this_property": ["r²SCAN+U single point with band energies, 10 runs (60 atoms, 144 k-points, spin-polarised): from 66 s (bands at 2 k-points) to 14 min (bands at 127 k-points) on 16 vCPUs, summing to 63 min.", "BoltzTraP2, band interpolation and Boltzmann transport (60 atoms, 8 bands, 545 irreducible k-points): 9 s on 4 vCPUs (AMD EPYC).", "Together these used 17 vCPU-hours."]}}